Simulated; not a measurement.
{"formula": "GaAl3Sb4", "space_group": "P-43m", "property": "core-level shift in X-ray photoemission", "of": {"line": "Al 2p", "reference": "aluminium, in space group 225"}, "method": {"name": "r²SCAN without spin–orbit coupling, with a core electron taken out of one atom in a supercell of 32 atoms, and the valence electrons relaxed (ΔSCF). Our own script subtracts the reference crystal's result", "program": "VASP 6.6.1, with our DFT code and pydefect 0.10.1 for a charged supercell's images", "known_error": "In our tests on 31 lines of mostly covalent crystals with a gap and no oxygen or halogen, it missed the measured shifts by 0.3 eV on average, usually too high, and by about 0.9 in diamond, AlN and ZnS, while in ionic oxides most shifts were about 1 eV too high."}, "notes": ["The hole leaves the supercell charged. The screening part includes a correction of +0.19 eV for its periodic images, with the electrons' permittivity of 11.2 that our DFT code gives in r²SCAN.", "Counted from the valence band's top, as the known error's measurements of such crystals are too, a shift tells as much of that top as of the atom's charge. Counted from the Fermi level, as most spectra are, the line would lie higher by up to that top's real distance from the conduction band. The top is r²SCAN's, whose error differs between kinds of state, so a small shift between two crystals with unlike tops may be the functional's.", "If the valence band's top is mainly of the p states of Sb, spin–orbit coupling would raise it, and the shift with it, by tenths of an eV.", "A positive shift is a higher binding energy than the reference's. The initial-state part is from the level's depth in the ground state, and the screening part is positive where the hole is screened less well than in the reference. Satellites, vibrations and surfaces are left out.", "The level's depth is from the crystal's own cell, and the screening part from two runs of the supercell with the same settings, with the hole and without. There the hole's atom is a species of its own, and the others may have softer PAW files.", "The reference was calculated at its measured structure.", "The remaining notes are on the crystal's structure and ground state.", "Without spin–orbit coupling, a narrow gap in r²SCAN+rVV10 of a compound of Sb, Te, Hg or Tl can be too wide as well as too narrow.", "With spin–orbit coupling a gap in r²SCAN+rVV10 is usually too narrow, so it needn't be nearer the real one than the gap without."], "values": {"binding_energy_from_the_valence_band_top_eV": 72.86, "binding_energy_shift_eV": 0.16, "initial_state_part_eV": -0.2, "screening_part_eV": 0.36, "counted_from": "the valence band's top", "reference_counted_from": "the Fermi level"}, "structure": {"cell": {"a": 6.146}, "sites": [["Ga", "1a", 0, 0, 0], ["Al", "3c", 0, 0.5, 0.5], ["Sb", "4e", 0.2494, 0.2494, 0.2494]], "relaxed_in": "r²SCAN+rVV10", "starting_structure": "an ordered model of a disordered alloy, made by putting other elements into a structure from the Materials Project or the Crystallography Open Database and relaxing it with the learned potential PET-OMat"}, "ground_state": {"method": "r²SCAN+rVV10", "program": "our DFT code", "energy_above_hull_meV_per_atom": 2, "magnetic_order": "none"}, "run_times": {"this_property": ["Our DFT code, r²SCAN DFPT permittivity and Born charges with their ground state (8 atoms, 128 k-points, 250-point k-mesh for the density and further k-points of its own for the field's response): 47 s on 16 vCPUs (AMD EPYC).", "pydefect, image-charge correction: 1 s on 4 vCPUs (AMD EPYC).", "Its runs, timed or not, include those on its reference."]}}